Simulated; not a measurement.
{"series": "Core levels after adsorption of SiF4 on the metals, nitrides and oxides that meet in selective deposition", "what_changes": "the surface", "about": "These values are gathered from the members' own records, and the series may have further members that aren't given here. A pair of members is compared in the methods that have both. The methods disagree on it if two put it in opposite orders, each by more than any stated margin, and it's otherwise too close to tell if one is within that margin. Signs are counted likewise. A percentage is null where the mean size is within the margin. Agreement between methods doesn't show that they're right.", "quantities": [{"quantity": "Si 2p3/2 binding energy from the Fermi level, in eV", "methods_and_checks": ["Plane-wave PAW DFT in VASP 6.6.1, as the difference of total energies with and without a core hole, corrected on a surface for the hole's periodic images. Each functional takes the same structure, which r²SCAN+rVV10 in our DFT code relaxed, mostly from a learned potential's proposal. Each element's binding energies are tied to one measured line, so the functionals' agreement on their size shows little, and it's their changes between members that test them. The runs have a frozen core, and on our test molecules r²SCAN's 2p shifts of Al, Si, P and S were on average 6 to 7% larger than all-electron PySCF's, by up to 0.6 eV, and some metals' were off by as large a share or more. A small shift whose initial- and final-state parts nearly cancel can be off by a larger one. A member with unlike atoms of an element gives the sort that its note names. Unless the quantity names an element, that atom can be of another element from one member to the next, as the one that binds comes first. Outside metals each face has its own zero, its vacuum level, so a change of binding energy between faces includes that of their potentials, and spectra wouldn't show it as it stands. Members can differ in their site and coverage, and their own records have the known errors."], "members": [{"member": "bare Mo(110)", "note": "2p3/2 of Si in SiF4, bonded to 4 F; its sort is unchecked against measurements", "r²SCAN": 102.42, "RPBE": 102.31, "PBEsol": 102.27}, {"member": "Mo(110), with half a layer of O in threefold hollows (2×1)", "note": "2p3/2 of Si in SiF4, bonded to 4 F, and to O of the surface; its own record has a doubt; its sort is unchecked against measurements", "r²SCAN": 103.41, "RPBE": 103.24, "PBEsol": 103.11}, {"member": "bare W(110)", "note": "2p3/2 of Si in SiF4, bonded to 4 F, and to W of the surface; its own record has a doubt; its sort is unchecked against measurements", "r²SCAN": 101.95, "RPBE": 101.89, "PBEsol": 101.86}, {"member": "bare TiN(100)", "note": "2p3/2 of Si in SiF4, bonded to 4 F, and to N of the surface; its sort is unchecked against measurements", "r²SCAN": 104.18, "RPBE": 103.83, "PBEsol": 103.74}], "agreement": {"margin": 0.1, "all methods": {"on_each_member's_sign": {"agree": 4, "disagree": 0}, "on_each_pair's_order": {"agree": 6, "disagree": 0}}, "RPBE against r²SCAN": {"on_each_member's_sign": {"agree": 4, "disagree": 0}, "on_each_pair's_order": {"agree": 6, "disagree": 0}, "mean_difference": -0.173, "mean_absolute_difference_as_percent_of_the_mean_size": 0.2, "mean_absolute_difference_in_changes_between_members_as_percent_of_their_mean_size": 12.1}, "PBEsol against r²SCAN": {"on_each_member's_sign": {"agree": 4, "disagree": 0}, "on_each_pair's_order": {"agree": 6, "disagree": 0}, "mean_difference": -0.245, "mean_absolute_difference_as_percent_of_the_mean_size": 0.2, "mean_absolute_difference_in_changes_between_members_as_percent_of_their_mean_size": 15.6}}}, {"quantity": "shift from free SiF4's Si bonded to 4 F, in eV", "methods_and_checks": ["Plane-wave PAW DFT in VASP 6.6.1, as the difference of total energies with and without a core hole, corrected on a surface for the hole's periodic images. Each functional takes the same structure, which r²SCAN+rVV10 in our DFT code relaxed, mostly from a learned potential's proposal. Each element's binding energies are tied to one measured line, so the functionals' agreement on their size shows little, and it's their changes between members that test them. The runs have a frozen core, and on our test molecules r²SCAN's 2p shifts of Al, Si, P and S were on average 6 to 7% larger than all-electron PySCF's, by up to 0.6 eV, and some metals' were off by as large a share or more. A small shift whose initial- and final-state parts nearly cancel can be off by a larger one. A member with unlike atoms of an element gives the sort that its note names. Unless the quantity names an element, that atom can be of another element from one member to the next, as the one that binds comes first. Outside metals each face has its own zero, its vacuum level, so a change of binding energy between faces includes that of their potentials, and spectra wouldn't show it as it stands. Members can differ in their site and coverage, and their own records have the known errors."], "members": [{"member": "bare Mo(110)", "note": "2p3/2 of Si in SiF4, bonded to 4 F; counted from free SiF4's Si bonded to 4 F; its sort is unchecked against measurements", "r²SCAN": -4.82, "RPBE": -4.79, "PBEsol": -4.58}, {"member": "Mo(110), with half a layer of O in threefold hollows (2×1)", "note": "2p3/2 of Si in SiF4, bonded to 4 F, and to O of the surface; counted from free SiF4's Si bonded to 4 F; its own record has a doubt; its sort is unchecked against measurements", "r²SCAN": -3.36, "RPBE": -3.4, "PBEsol": -3.33}, {"member": "bare W(110)", "note": "2p3/2 of Si in SiF4, bonded to 4 F, and to W of the surface; counted from free SiF4's Si bonded to 4 F; its own record has a doubt; its sort is unchecked against measurements", "r²SCAN": -5.01, "RPBE": -4.97, "PBEsol": -4.82}, {"member": "bare TiN(100)", "note": "2p3/2 of Si in SiF4, bonded to 4 F, and to N of the surface; counted from free SiF4's Si bonded to 4 F; its sort is unchecked against measurements", "r²SCAN": -4.98, "RPBE": -5.09, "PBEsol": -4.95}, {"member": "β-Si₃N₄(0001) with 6.0 NH₂ and 6.0 NH per nm²", "note": "2p3/2 of Si in SiF4, bonded to 4 F, and to N of the surface; counted from free SiF4's Si bonded to 4 F; its sort is unchecked against measurements", "r²SCAN": -4.13, "HSE06": -4.18, "PBEsol": -4.18}, {"member": "hydroxylated α-Al₂O₃(0001), with 15.3 bridging OH per nm²", "note": "2p3/2 of Si in SiF4, bonded to 4 F, and to O of the surface; counted from free SiF4's Si bonded to 4 F; its own record has a doubt; its sort is unchecked against measurements", "r²SCAN": -3.5, "HSE06": -3.57, "PBEsol": -3.53}, {"member": "hydroxylated monoclinic HfO₂(-111), with 2.3 terminal OH and 2.3 bridging OH per nm²", "note": "2p3/2 of Si in SiF4, bonded to 4 F, and to 2 O of the surface; counted from free SiF4's Si bonded to 4 F; its sort is unchecked against measurements", "r²SCAN": -3.43, "HSE06": -3.47, "PBEsol": -3.48}], "agreement": {"margin": 0.1, "all methods": {"on_each_member's_sign": {"agree": 7, "disagree": 0}, "on_each_pair's_order": {"agree": 18, "disagree": 0, "too_close_to_tell": 3}}, "PBEsol against r²SCAN": {"on_each_member's_sign": {"agree": 7, "disagree": 0}, "on_each_pair's_order": {"agree": 18, "disagree": 0, "too_close_to_tell": 3}, "mean_difference": 0.0514, "mean_absolute_difference_as_percent_of_the_mean_size": 2.1, "mean_absolute_difference_in_changes_between_members_as_percent_of_their_mean_size": 15.0}, "RPBE against r²SCAN": {"on_each_member's_sign": {"agree": 4, "disagree": 0}, "on_each_pair's_order": {"agree": 5, "disagree": 0, "too_close_to_tell": 1}, "mean_difference": -0.02, "mean_absolute_difference_as_percent_of_the_mean_size": 1.2, "mean_absolute_difference_in_changes_between_members_as_percent_of_their_mean_size": 10.2}, "HSE06 against r²SCAN": {"on_each_member's_sign": {"agree": 3, "disagree": 0}, "on_each_pair's_order": {"agree": 2, "disagree": 0, "too_close_to_tell": 1}, "mean_difference": -0.0533, "mean_absolute_difference_as_percent_of_the_mean_size": 1.4, "mean_absolute_difference_in_changes_between_members_as_percent_of_their_mean_size": 4.3}}}, {"quantity": "F 1s binding energy from the Fermi level, in eV", "methods_and_checks": ["Plane-wave PAW DFT in VASP 6.6.1, as the difference of total energies with and without a core hole, corrected on a surface for the hole's periodic images. Each functional takes the same structure, which r²SCAN+rVV10 in our DFT code relaxed, mostly from a learned potential's proposal. Each element's binding energies are tied to one measured line, so the functionals' agreement on their size shows little, and it's their changes between members that test them. The runs have a frozen core, and on our test molecules r²SCAN's 2p shifts of Al, Si, P and S were on average 6 to 7% larger than all-electron PySCF's, by up to 0.6 eV, and some metals' were off by as large a share or more. A small shift whose initial- and final-state parts nearly cancel can be off by a larger one. A member with unlike atoms of an element gives the sort that its note names. Unless the quantity names an element, that atom can be of another element from one member to the next, as the one that binds comes first. Outside metals each face has its own zero, its vacuum level, so a change of binding energy between faces includes that of their potentials, and spectra wouldn't show it as it stands. Members can differ in their site and coverage, and their own records have the known errors."], "members": [{"member": "bare Mo(110)", "note": "1s of F in SiF4, bonded to Si, and to Mo of the surface; its sort is unchecked against measurements", "r²SCAN": 685.2, "RPBE": 685.11, "PBEsol": 685.2}, {"member": "Mo(110), with half a layer of O in threefold hollows (2×1)", "note": "1s of F in SiF4, bonded to Si, and to Mo of the surface; its own record has a doubt; its sort is unchecked against measurements", "r²SCAN": 684.55, "RPBE": 684.48, "PBEsol": 684.57}, {"member": "bare W(110)", "note": "1s of F in SiF4, bonded to Si, and to W of the surface; the mean of 2 at 684.76 and 1 at 685.80 in r²SCAN; its own record has a doubt; its sort is unchecked against measurements", "r²SCAN": 685.11, "RPBE": 685.05, "PBEsol": 685.16}, {"member": "bare TiN(100)", "note": "1s of F in SiF4, bonded to Si, and to Ti of the surface; its sort is unchecked against measurements", "r²SCAN": 687.17, "RPBE": 686.87, "PBEsol": 686.91}], "agreement": {"margin": 0.1, "all methods": {"on_each_member's_sign": {"agree": 4, "disagree": 0}, "on_each_pair's_order": {"agree": 5, "disagree": 0, "too_close_to_tell": 1}}, "RPBE against r²SCAN": {"on_each_member's_sign": {"agree": 4, "disagree": 0}, "on_each_pair's_order": {"agree": 5, "disagree": 0, "too_close_to_tell": 1}, "mean_difference": -0.13, "mean_absolute_difference_as_percent_of_the_mean_size": 0.0, "mean_absolute_difference_in_changes_between_members_as_percent_of_their_mean_size": 9.3}, "PBEsol against r²SCAN": {"on_each_member's_sign": {"agree": 4, "disagree": 0}, "on_each_pair's_order": {"agree": 5, "disagree": 0, "too_close_to_tell": 1}, "mean_difference": -0.0475, "mean_absolute_difference_as_percent_of_the_mean_size": 0.0, "mean_absolute_difference_in_changes_between_members_as_percent_of_their_mean_size": 11.9}}}, {"quantity": "shift from free SiF4's F bonded to Si, in eV", "methods_and_checks": ["Plane-wave PAW DFT in VASP 6.6.1, as the difference of total energies with and without a core hole, corrected on a surface for the hole's periodic images. Each functional takes the same structure, which r²SCAN+rVV10 in our DFT code relaxed, mostly from a learned potential's proposal. Each element's binding energies are tied to one measured line, so the functionals' agreement on their size shows little, and it's their changes between members that test them. The runs have a frozen core, and on our test molecules r²SCAN's 2p shifts of Al, Si, P and S were on average 6 to 7% larger than all-electron PySCF's, by up to 0.6 eV, and some metals' were off by as large a share or more. A small shift whose initial- and final-state parts nearly cancel can be off by a larger one. A member with unlike atoms of an element gives the sort that its note names. Unless the quantity names an element, that atom can be of another element from one member to the next, as the one that binds comes first. Outside metals each face has its own zero, its vacuum level, so a change of binding energy between faces includes that of their potentials, and spectra wouldn't show it as it stands. Members can differ in their site and coverage, and their own records have the known errors."], "members": [{"member": "bare Mo(110)", "note": "1s of F in SiF4, bonded to Si, and to Mo of the surface; counted from free SiF4's F bonded to Si; its sort is unchecked against measurements", "r²SCAN": -4.73, "RPBE": -4.79, "PBEsol": -4.58}, {"member": "Mo(110), with half a layer of O in threefold hollows (2×1)", "note": "1s of F in SiF4, bonded to Si, and to Mo of the surface; counted from free SiF4's F bonded to Si; its own record has a doubt; its sort is unchecked against measurements", "r²SCAN": -4.93, "RPBE": -4.96, "PBEsol": -4.8}, {"member": "bare W(110)", "note": "1s of F in SiF4, bonded to Si, and to W of the surface; the mean of 2 at -4.89 and 1 at -3.86 in r²SCAN; counted from free SiF4's F bonded to Si; its own record has a doubt; its sort is unchecked against measurements", "r²SCAN": -4.55, "RPBE": -4.61, "PBEsol": -4.45}, {"member": "bare TiN(100)", "note": "1s of F in SiF4, bonded to Si, and to Ti of the surface; counted from free SiF4's F bonded to Si; its sort is unchecked against measurements", "r²SCAN": -4.69, "RPBE": -4.85, "PBEsol": -4.71}, {"member": "β-Si₃N₄(0001) with 6.0 NH₂ and 6.0 NH per nm²", "note": "1s of F in SiF4, bonded to Si; the mean of 2 at -5.05 and 2 at -4.10 in r²SCAN; counted from free SiF4's F bonded to Si; its sort is unchecked against measurements", "r²SCAN": -4.57, "HSE06": -4.64, "PBEsol": -4.58}, {"member": "hydroxylated α-Al₂O₃(0001), with 15.3 bridging OH per nm²", "note": "1s of F in SiF4, bonded to Si; counted from free SiF4's F bonded to Si; its own record has a doubt; its sort is unchecked against measurements", "r²SCAN": -4.38, "HSE06": -4.47, "PBEsol": -4.32}, {"member": "hydroxylated monoclinic HfO₂(-111), with 2.3 terminal OH and 2.3 bridging OH per nm²", "note": "1s of F in SiF4, bonded to Si, and to Hf of the surface; counted from free SiF4's F bonded to Si; its sort is unchecked against measurements", "r²SCAN": -3.82, "HSE06": -3.87, "PBEsol": -3.84}], "agreement": {"margin": 0.1, "all methods": {"on_each_member's_sign": {"agree": 7, "disagree": 0}, "on_each_pair's_order": {"agree": 17, "disagree": 0, "too_close_to_tell": 4}}, "PBEsol against r²SCAN": {"on_each_member's_sign": {"agree": 7, "disagree": 0}, "on_each_pair's_order": {"agree": 17, "disagree": 0, "too_close_to_tell": 4}, "mean_difference": 0.0557, "mean_absolute_difference_as_percent_of_the_mean_size": 1.5, "mean_absolute_difference_in_changes_between_members_as_percent_of_their_mean_size": 22.1}, "RPBE against r²SCAN": {"on_each_member's_sign": {"agree": 4, "disagree": 0}, "on_each_pair's_order": {"agree": 5, "disagree": 0, "too_close_to_tell": 1}, "mean_difference": -0.0775, "mean_absolute_difference_as_percent_of_the_mean_size": 1.6, "mean_absolute_difference_in_changes_between_members_as_percent_of_their_mean_size": 33.1}, "HSE06 against r²SCAN": {"on_each_member's_sign": {"agree": 3, "disagree": 0}, "on_each_pair's_order": {"agree": 3, "disagree": 0}, "mean_difference": -0.07, "mean_absolute_difference_as_percent_of_the_mean_size": 1.6, "mean_absolute_difference_in_changes_between_members_as_percent_of_their_mean_size": 5.3}}}, {"quantity": "shift from the substrate's own line, of a surface atom that the species has changed, in eV", "methods_and_checks": ["Plane-wave PAW DFT in VASP 6.6.1, as the difference of total energies with and without a core hole, corrected on a surface for the hole's periodic images. Each functional takes the same structure, which r²SCAN+rVV10 in our DFT code relaxed, mostly from a learned potential's proposal. Each element's binding energies are tied to one measured line, so the functionals' agreement on their size shows little, and it's their changes between members that test them. The runs have a frozen core, and on our test molecules r²SCAN's 2p shifts of Al, Si, P and S were on average 6 to 7% larger than all-electron PySCF's, by up to 0.6 eV, and some metals' were off by as large a share or more. A small shift whose initial- and final-state parts nearly cancel can be off by a larger one. A member with unlike atoms of an element gives the sort that its note names. Unless the quantity names an element, that atom can be of another element from one member to the next, as the one that binds comes first. Outside metals each face has its own zero, its vacuum level, so a change of binding energy between faces includes that of their potentials, and spectra wouldn't show it as it stands. Members can differ in their site and coverage, and their own records have the known errors."], "members": [{"member": "bare Mo(110)", "note": "3d5/2 of surface Mo bonded to 10 Mo, and to F of the species; its sort is unchecked against measurements", "r²SCAN": 0.02, "RPBE": 0.0, "PBEsol": 0.0}, {"member": "Mo(110), with half a layer of O in threefold hollows (2×1)", "note": "3d5/2 of surface Mo bonded to O and 10 Mo, and to F of the species; its own record has a doubt; its sort is unchecked against measurements", "r²SCAN": 0.31, "RPBE": 0.26, "PBEsol": 0.27}, {"member": "bare W(110)", "note": "4f7/2 of surface W bonded to 10 W, and to F of the species; its own record has a doubt; its sort is unchecked against measurements", "r²SCAN": 0.12, "RPBE": 0.12, "PBEsol": 0.12}, {"member": "bare TiN(100)", "note": "2p3/2 of surface Ti bonded to 5 N, and to F of the species; its sort is unchecked against measurements", "r²SCAN": 0.07, "RPBE": 0.05, "PBEsol": 0.05}, {"member": "β-Si₃N₄(0001) with 6.0 NH₂ and 6.0 NH per nm²", "note": "1s of surface N bonded to 2 H and Si, and to Si of the species; its sort is unchecked against measurements", "r²SCAN": 3.48, "HSE06": 3.52, "PBEsol": 3.26}, {"member": "hydroxylated α-Al₂O₃(0001), with 15.3 bridging OH per nm²", "note": "1s of surface O bonded to H and Al, and to Si of the species; its own record has a doubt; its sort is unchecked against measurements", "r²SCAN": 2.97, "HSE06": 3.0, "PBEsol": 2.79}, {"member": "hydroxylated monoclinic HfO₂(-111), with 2.3 terminal OH and 2.3 bridging OH per nm²", "note": "4f7/2 of surface Hf bonded to 6 O, and to F of the species; its sort is unchecked against measurements", "r²SCAN": 0.32, "HSE06": 0.35, "PBEsol": 0.31}], "agreement": {"margin": 0.1, "all methods": {"on_each_member's_sign": {"agree": 5, "disagree": 0, "too_close_to_tell": 2}, "on_each_pair's_order": {"agree": 17, "disagree": 0, "too_close_to_tell": 4}}, "PBEsol against r²SCAN": {"on_each_member's_sign": {"agree": 5, "disagree": 0, "too_close_to_tell": 2}, "on_each_pair's_order": {"agree": 17, "disagree": 0, "too_close_to_tell": 4}, "mean_difference": -0.07, "mean_absolute_difference_as_percent_of_the_mean_size": 6.7, "mean_absolute_difference_in_changes_between_members_as_percent_of_their_mean_size": 6.2}, "RPBE against r²SCAN": {"on_each_member's_sign": {"agree": 2, "disagree": 0, "too_close_to_tell": 2}, "on_each_pair's_order": {"agree": 3, "disagree": 0, "too_close_to_tell": 3}, "mean_difference": -0.0225, "mean_absolute_difference_as_percent_of_the_mean_size": 17.3, "mean_absolute_difference_in_changes_between_members_as_percent_of_their_mean_size": 16.3}, "HSE06 against r²SCAN": {"on_each_member's_sign": {"agree": 3, "disagree": 0}, "on_each_pair's_order": {"agree": 3, "disagree": 0}, "mean_difference": 0.0333, "mean_absolute_difference_as_percent_of_the_mean_size": 1.5, "mean_absolute_difference_in_changes_between_members_as_percent_of_their_mean_size": 0.3}}}, {"quantity": "Si 2p3/2 binding energy from the clean face's vacuum level, in eV", "methods_and_checks": ["Plane-wave PAW DFT in VASP 6.6.1, as the difference of total energies with and without a core hole, corrected on a surface for the hole's periodic images. Each functional takes the same structure, which r²SCAN+rVV10 in our DFT code relaxed, mostly from a learned potential's proposal. Each element's binding energies are tied to one measured line, so the functionals' agreement on their size shows little, and it's their changes between members that test them. The runs have a frozen core, and on our test molecules r²SCAN's 2p shifts of Al, Si, P and S were on average 6 to 7% larger than all-electron PySCF's, by up to 0.6 eV, and some metals' were off by as large a share or more. A small shift whose initial- and final-state parts nearly cancel can be off by a larger one. A member with unlike atoms of an element gives the sort that its note names. Unless the quantity names an element, that atom can be of another element from one member to the next, as the one that binds comes first. Outside metals each face has its own zero, its vacuum level, so a change of binding energy between faces includes that of their potentials, and spectra wouldn't show it as it stands. Members can differ in their site and coverage, and their own records have the known errors."], "members": [{"member": "β-Si₃N₄(0001) with 6.0 NH₂ and 6.0 NH per nm²", "note": "2p3/2 of Si in SiF4, bonded to 4 F, and to N of the surface; its sort is unchecked against measurements", "r²SCAN": 107.74, "HSE06": 107.8, "PBEsol": 107.41}, {"member": "hydroxylated α-Al₂O₃(0001), with 15.3 bridging OH per nm²", "note": "2p3/2 of Si in SiF4, bonded to 4 F, and to O of the surface; its own record has a doubt; its sort is unchecked against measurements", "r²SCAN": 108.37, "HSE06": 108.41, "PBEsol": 108.07}, {"member": "hydroxylated monoclinic HfO₂(-111), with 2.3 terminal OH and 2.3 bridging OH per nm²", "note": "2p3/2 of Si in SiF4, bonded to 4 F, and to 2 O of the surface; its sort is unchecked against measurements", "r²SCAN": 108.45, "HSE06": 108.5, "PBEsol": 108.12}], "agreement": {"margin": 0.1, "all methods": {"on_each_member's_sign": {"agree": 3, "disagree": 0}, "on_each_pair's_order": {"agree": 2, "disagree": 0, "too_close_to_tell": 1}}, "HSE06 against r²SCAN": {"on_each_member's_sign": {"agree": 3, "disagree": 0}, "on_each_pair's_order": {"agree": 2, "disagree": 0, "too_close_to_tell": 1}, "mean_difference": 0.05, "mean_absolute_difference_as_percent_of_the_mean_size": 0.0, "mean_absolute_difference_in_changes_between_members_as_percent_of_their_mean_size": 2.8}, "PBEsol against r²SCAN": {"on_each_member's_sign": {"agree": 3, "disagree": 0}, "on_each_pair's_order": {"agree": 2, "disagree": 0, "too_close_to_tell": 1}, "mean_difference": -0.32, "mean_absolute_difference_as_percent_of_the_mean_size": 0.3, "mean_absolute_difference_in_changes_between_members_as_percent_of_their_mean_size": 4.2}}}, {"quantity": "F 1s binding energy from the clean face's vacuum level, in eV", "methods_and_checks": ["Plane-wave PAW DFT in VASP 6.6.1, as the difference of total energies with and without a core hole, corrected on a surface for the hole's periodic images. Each functional takes the same structure, which r²SCAN+rVV10 in our DFT code relaxed, mostly from a learned potential's proposal. Each element's binding energies are tied to one measured line, so the functionals' agreement on their size shows little, and it's their changes between members that test them. The runs have a frozen core, and on our test molecules r²SCAN's 2p shifts of Al, Si, P and S were on average 6 to 7% larger than all-electron PySCF's, by up to 0.6 eV, and some metals' were off by as large a share or more. A small shift whose initial- and final-state parts nearly cancel can be off by a larger one. A member with unlike atoms of an element gives the sort that its note names. Unless the quantity names an element, that atom can be of another element from one member to the next, as the one that binds comes first. Outside metals each face has its own zero, its vacuum level, so a change of binding energy between faces includes that of their potentials, and spectra wouldn't show it as it stands. Members can differ in their site and coverage, and their own records have the known errors."], "members": [{"member": "β-Si₃N₄(0001) with 6.0 NH₂ and 6.0 NH per nm²", "note": "1s of F in SiF4, bonded to Si; the mean of 2 at 689.53 and 2 at 690.47 in r²SCAN; its sort is unchecked against measurements", "r²SCAN": 690.0, "HSE06": 689.92, "PBEsol": 689.95}, {"member": "hydroxylated α-Al₂O₃(0001), with 15.3 bridging OH per nm²", "note": "1s of F in SiF4, bonded to Si; its own record has a doubt; its sort is unchecked against measurements", "r²SCAN": 690.19, "HSE06": 690.09, "PBEsol": 690.21}, {"member": "hydroxylated monoclinic HfO₂(-111), with 2.3 terminal OH and 2.3 bridging OH per nm²", "note": "1s of F in SiF4, bonded to Si, and to Hf of the surface; its sort is unchecked against measurements", "r²SCAN": 690.75, "HSE06": 690.68, "PBEsol": 690.69}], "agreement": {"margin": 0.1, "all methods": {"on_each_member's_sign": {"agree": 3, "disagree": 0}, "on_each_pair's_order": {"agree": 3, "disagree": 0}}, "HSE06 against r²SCAN": {"on_each_member's_sign": {"agree": 3, "disagree": 0}, "on_each_pair's_order": {"agree": 3, "disagree": 0}, "mean_difference": -0.0833, "mean_absolute_difference_as_percent_of_the_mean_size": 0.0, "mean_absolute_difference_in_changes_between_members_as_percent_of_their_mean_size": 4.0}, "PBEsol against r²SCAN": {"on_each_member's_sign": {"agree": 3, "disagree": 0}, "on_each_pair's_order": {"agree": 3, "disagree": 0}, "mean_difference": -0.03, "mean_absolute_difference_as_percent_of_the_mean_size": 0.0, "mean_absolute_difference_in_changes_between_members_as_percent_of_their_mean_size": 10.7}}}]}